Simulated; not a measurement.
{"formula": "LaSF", "space_group": "P6_3/mmc", "property": "refractive index and optical absorption", "method": {"name": "r²SCAN by independent particles, moved to HSE06's gap, without excitons, local fields, phonons or spin–orbit coupling", "program": "dft", "known_error": "In our tests on 54 crystals with direct gaps over 1.2 eV, it missed the refractive index measured below the gap by 3% on average, while Abbe numbers were about a quarter too high, and absorption near the edge was often only half the measured."}, "notes": ["r²SCAN misplaces the f levels of La, so the transitions from or to them are unreliable.", "The onsets share the error of HSE06's gap. In our tests on 150 semiconductors to which it gave 1 to 4 eV, HSE06 missed the measured gap by 0.3 eV on average, and was up to about 1 eV too narrow in ionic ones.", "The remaining notes are on the crystal's structure and ground state.", "The gap in r²SCAN is typically 20 to 30% too narrow, by our tests."], "caution": "Some of these results are doubtful; see the notes after them.", "structure": {"cell": {"a": 4.308, "c": 17.547}, "sites": [["La", "2a", 0, 0, 0], ["La", "2c", "1/3", "2/3", 0.25], ["S", "4f", "1/3", "2/3", 0.0841], ["F", "2b", 0, 0, 0.25], ["F", "2d", "1/3", "2/3", 0.75]], "relaxed_in": "r²SCAN", "starting_structure": "a calculated one from the Alexandria database"}, "values": {"refractive_index_at_long_wavelengths": 2.08, "electronic_permittivity": 4.32, "refractive_index_at_589_nm": 2.16, "refractive_index_at_589_nm_by_polarisation": {"across c": 2.13, "along c": 2.22}, "birefringence_at_long_wavelengths": 0.074, "birefringence_at_589_nm": 0.086, "abbe_number": 18, "onset_of_direct_absorption_at_1_per_μm_eV": 4.21, "onset_above_band_gap_eV": 0.29, "onset_of_direct_absorption_at_10_per_μm_eV": 4.28, "direct_absorption_at_589_nm_per_μm": 0, "efficiency_of_an_ideal_solar_cell_0.5_μm_thick_by_direct_absorption_percent": 0.0}, "measured": ["Measured on LaSF (P4/nmm): refractive index 2.06 (at 589 nm, middle principal value).", "Measured on LaSF (tetragonal, PbFCl type, P4/nmm): refractive index 2.06 (least principal value, immersion)."], "ground_state": {"method": "r²SCAN", "program": "dft", "energy_above_hull_meV_per_atom": 107, "magnetic_order": "none"}, "notes_on_the_results": {"notes": ["Every transition is moved up by 0.59 eV, which makes the least direct gap 4.21 eV, as in HSE06. The band gap in HSE06 is 3.91 eV, and without phonons nothing is absorbed between the two.", "The transition across r²SCAN's least direct gap, at M, is allowed: its Kane energy 2|p|²/m is 1.21 eV, as a mean over polarisations (1.8 across c and 0.00 along c). Another strong transition lies only 0.09 eV higher, and isn't counted.", "The polarisations' onsets lie close together: their spread, from where one reaches 1 per μm to where all do, is 0.01 eV.", "Up to 11 eV, the mean ε₂, smoothed by 0.1 eV, has 5 peaks, of which the lowest in energy and the most prominent are 5.1 at 4.6 eV, 5.7 at 5.1 eV, 5.8 at 6.1 eV and 6.0 at 8.6 eV.", "Spin–orbit coupling, which is left out, narrows the band gap by 0.05 eV, and may move the onsets by as much.", "The remaining notes are on the crystal's structure and ground state.", "The crystal lies 107 meV per atom above another structure of this formula, a measured one (COD 1521890) in space group P4/nmm."]}, "run_times": {"this_property": ["HSE06 single point with band energies (12 atoms, 50 k-points, bands at 6 k-points): 21 s on 16 vCPUs (Intel Xeon).", "r²SCAN single point with independent-particle optics (12 atoms, 98 k-points, 149 bands, k·p interpolation between the k-points): 44 s on 4 vCPUs (Intel Xeon).", "r²SCAN single point with independent-particle optics (12 atoms, 98 k-points, 1 k-point for the optics, 75 empty bands): 15 s on 4 vCPUs (Intel Xeon).", "Together these used 9.5 vCPU-minutes."]}}